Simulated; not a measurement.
{"formula": "RbHfF5", "space_group": "Cmce", "property": "electric field gradients and quadrupole couplings", "method": {"name": "r²SCAN", "program": "dft", "known_error": "In our tests on 74 crystals, 83 quadrupole couplings of various elements lay typically 10% from the measured ones, and within 25% four times in five, though small ones can be far off."}, "notes": ["The gradients are for atoms at rest. Vzz is the tensor's principal value of largest size. A coupling is the size of eQVzz/h, for the isotope's tabulated quadrupole moment Q (Stone, IAEA, INDC(NDS)-0833, 2021). A site's number counts its element's sites in the structure's order.", "Spin–orbit coupling is left out, which can move the gradients at and beside Hf. In our tests it moved some heavy elements' by next to nothing, and Bi's in Bi₂Se₃ by over half.", "The remaining notes are on the crystal's structure and ground state.", "The gap of a halide in r²SCAN is typically 25 to 35% too narrow, by our tests."], "caution": "Some of these results are doubtful; see the notes after them.", "structure": {"cell": {"a": 13.326, "b": 7.921, "c": 7.917}, "sites": [["Rb", "8d", 0.2033, 0, 0], ["Hf", "8f", 0, 0.1621, 0.3385], ["F", "8d", 0.4121, 0, 0], ["F", "8f", 0, 0.063, 0.7907], ["F", "8f", 0, 0.2096, 0.0643], ["F", "16g", 0.1443, 0.2142, 0.2895]], "relaxed_in": "r²SCAN", "starting_structure": "a measured one from the Crystallography Open Database"}, "values": {"sites": {"Rb": {"Vzz_1e21_V_per_m2": -1.84, "asymmetry": 0.93, "Vzz_axis": "along a (towards a neighbouring F)", "isotope": "87Rb", "quadrupole_coupling_size_MHz": 5.93, "highest_NQR_line_MHz": 3.37}, "Hf": {"Vzz_1e21_V_per_m2": -22.2, "asymmetry": 0.13, "isotope": "177Hf", "quadrupole_coupling_size_MHz": 1807, "highest_NQR_line_MHz": 387}, "F1": {"Vzz_1e21_V_per_m2": 6.04, "asymmetry": 0.65}, "F2": {"Vzz_1e21_V_per_m2": 9.66, "asymmetry": 0.37}, "F3": {"Vzz_1e21_V_per_m2": 9.67, "asymmetry": 0.37}, "F4": {"Vzz_1e21_V_per_m2": -4.42, "asymmetry": 0.89}}}, "ground_state": {"method": "r²SCAN", "program": "dft", "energy_above_hull_meV_per_atom": 0, "magnetic_order": "none"}, "notes_on_the_results": {"notes": ["Where the asymmetry is near 1, Vzz's sign and axis say little.", "The remaining notes are on the crystal's structure and ground state.", "The crystal's relaxation began in space group P2_1/c with 28 atoms in the primitive cell, and ended within 0.03 Å of the higher symmetry of space group Cmce."]}, "run_times": {"this_property": ["r²SCAN single point with electric field gradients (28 atoms, 90 k-points): 16 s on 16 vCPUs (AMD EPYC)."]}}